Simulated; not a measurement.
{"formula": "MgNiSi2O6", "space_group": "C2/c", "property": "orbital make-up of the electronic states", "method": {"name": "r²SCAN+U (U = 2.4 eV on Ni), with Löwdin's projections of the states", "program": "our DFT code", "known_error": "In our tests on eleven compounds of Cr to Ni, VASP's U, which acts on other orbitals than our DFT code's, gave the d states 1 to 9 points more of the valence edge, in one made the lowest empty state another band's, and moved the d states' centre up by up to 0.4 eV and the anion's p down by up to 0.6 in the five where those were compared, while another choice of orbitals often changes a share by 10 to 60% of itself."}, "notes": ["Our DFT code projects the states on free atoms' orbitals, made orthogonal by Löwdin's method, and our own script averages over energy, so counts and shares are approximate.", "A shell's centre is the mean energy of the middle 80% of its filled states, over all its element's atoms, and its marks are the means around their 10% and 90% points. Its count includes its share of the bonds, so a formally empty shell has one too.", "What a shell has below the lowest energy that is counted, as in the 2s bands of N, O and F, is left out, so its count can be short.", "Energies are from the valence-band top, and states are counted down to −12 eV. A shell may have gaps between its marks, so its centre is a mean and needn't be a level. Weight in a distant band can pull a mark far out, and the centre too.", "The U lowers the filled states of the shell that it acts on and raises the empty ones, so these figures depend on its size.", "The shares of the highest filled and the lowest empty state are means over any states that are degenerate with them. Those within 0.3 eV can differ, since a flatter band nearby can outweigh that state.", "The rest of the states lies in shells that aren't named, such as most elements' outer s, or in no orbital, as between the atoms. Most metals' empty p shells aren't projected on, so their neighbours' counts and shares take in part of that weight.", "The remaining notes are on the crystal's structure and ground state.", "In our tests on oxides of divalent Mn or Ni, the gap in r²SCAN with a U was mostly too narrow, by up to 1.8 eV.", "r²SCAN+U can choose the wrong magnetic order, or give one to a crystal that really has none."], "caution": "The crystal's structure or ground state is in some doubt; see the notes after the results.", "structure": {"cell": {"a": 9.393, "b": 8.787, "c": 4.976, "beta": 102.12}, "sites": [["Mg", "4e", 0, 0.2687, 0.25], ["Ni", "4e", 0, 0.9057, 0.25], ["Si", "8f", 0.2007, 0.4097, 0.7891], ["O", "8f", 0.1227, 0.0919, 0.1412], ["O", "8f", 0.121, 0.2656, 0.6328], ["O", "8f", 0.1463, 0.4408, 1.0835]], "relaxed_in": "r²SCAN+U (U = 2.4 eV on Ni)", "starting_structure": "a calculated one from the Materials Project"}, "values": {"filled_shells": {"Ni 3d": {"electrons_per_atom": 8.2, "centre_eV": -2.05, "lower_mark_eV": -4.9, "upper_mark_eV": -0.5}, "Si 3p": {"electrons_per_atom": 0.9, "centre_eV": -5.03, "lower_mark_eV": -7.2, "upper_mark_eV": -2.0}, "O 2p": {"electrons_per_atom": 5.2, "centre_eV": -3.26, "lower_mark_eV": -6.5, "upper_mark_eV": -0.8}}, "shares_within_0.3_eV_of_the_valence_band_top_percent": {"O 2p": 71, "Ni 3d": 25, "Si 3p": 1, "the rest": 3}, "shares_within_0.3_eV_of_the_conduction_band_bottom_percent": {"Ni 3d": 84, "O 2p": 9, "Si 3p": 2, "the rest": 4}, "shares_of_the_highest_filled_state_percent": {"O 2p": 77, "Ni 3d": 19, "Si 3p": 1, "the rest": 2}, "shares_of_the_lowest_empty_state_percent": {"Ni 3d": 83, "O 2p": 8, "Si 3p": 2, "the rest": 7}}, "ground_state": {"method": "r²SCAN+U", "program": "our DFT code", "energy_above_hull_meV_per_atom": 14, "magnetic_order": "antiferromagnetic"}, "notes_on_the_results": {"notes": ["The remaining notes are on the crystal's structure and ground state.", "The crystal's relaxation moved far from the starting structure."]}, "run_times": {"this_property": ["Our DFT code, r²SCAN+U single point with density of states (40 atoms, 45 k-points, 504-point k-mesh for the density of states, spin-polarised): 2.1 min on 16 vCPUs (AMD EPYC)."]}}